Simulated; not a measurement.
{"film": "amorphous In–Ga–Zn oxide (In:Ga:Zn = 3:1:2)", "defect": "one added H", "method": "Plane-wave PAW DFT in VASP 6.6.1, with the potentials In_d, Ga_d_GW, Zn, O and H, at 450 eV, in a periodic amorphous cell of about 72 metal atoms, made self-consistent at the one k-point (¼, ¼, ¼). Each run begins with a rough one in PBEsol, which in a charged cell gives a BRMIX warning, as it starts from neutral atoms. Every run is a single point at a structure that r²SCAN relaxed in our DFT code, in a cell that a learned potential had quenched. A defect's structure is a minimum from a search about one site. It needn't be the lowest there, nor its charge the stable one. The cell has one defect for about 100 O, and a uniform background cancels any charge. Its O are matched to the perfect film's by the least movement, which also names any vacant site, and a distance from the defect is from the nearest of that site and its H. The O K edge is the absorption of X-rays by one O's 1s electron, in the dipole approximation, as the mean of three polarisations. The cell is made self-consistent, without spin, with a whole 1s electron or half of one taken from that O and from the cell, in the meta-GGA r²SCAN or LAK. With that density held, the empty levels are found at four special k-points. A line's energy is its level, plus the cost in total energy of the whole hole in the same functional, plus one constant for each method, which puts crystalline ZnO's highest peak at 537.6 eV, the median of seven published spectra, which span 1.1 eV. Lines are Gaussians, 1 eV wide at half height, and there are no vibrations or excitations of a second electron. Everything is for 528 to 548 eV. The edge is where the cross-section first reaches 0.25 Mb, the mean energy is weighted by it, and a peak is a maximum that stands out by 3% of the highest. An initial-state shift is the depth of r²SCAN's 1s level with no hole, less the mean in the perfect cell. For that, the levels of the half of the atoms that lie furthest from the defect are aligned with the perfect cell's. The O is the hydroxyl's, or at a vacancy the one within 4 Å whose level the vacancy changes most, up or down. It's compared with the O at the same site of the perfect film. A film's spectrum would be the mean over all its O. The initial-state shifts aren't corrected for the charged defect's periodic images or background. In, Ga and Zn count as bonded to O within 2.65, 2.35 and 2.5 Å, and to H within 2.45, 2.2 and 2.25, and H to O within 1.3.", "film's_making": "The film is modelled by 7 cubic, periodic and stoichiometric cells of 168 atoms, with no surface and no hydrogen of their own. A learned potential cooled each from a melt, at 10 K/ps from 1,900 to 700 K, at no pressure. 1 more of this film's cells was dropped for beginning to crystallise. r²SCAN relaxed the cells to zero pressure, though a cube keeps a shear stress of about 1 GPa, and aged them: it put a vacancy (neutral, and +2) or a proton at each O, or a hydride beside each metal atom, relaxed, undid that and relaxed again, and kept any form that was over 0.04 eV lower with no O–O or metal–metal bond. A wider search can still find lower ones. A sputtered or ALD film isn't made so, and its structure may differ.", "known_errors": "At three sites in r²SCAN with a whole hole, a 3×3×3 mesh in place of the four k-points changed the cross-section by 1% on average, and moved the edge and peaks by at most 0.1 eV, though a faint peak can come or go. No larger cell was tried, and no second code has repeated a spectrum.", "lab_check": "Six measured peaks of crystalline β-Ga₂O₃, In₂O₃ and Mg(OH)₂ were compared with our nearest ones. On the scale that we had fixed beforehand, from the highest peaks of ZnO and MgO, r²SCAN's with a whole hole were 1.0 eV off on average, or 30% of the peaks' spacing, which misses our bar of 15%. That matched different peaks of MgO, so after seeing the spectra we set the scale here on ZnO alone. On it the miss is 0.5 eV (15%) with a whole hole in either functional, which is no fresh test. Half a hole does as well on the oxides, but gives no separate first peak in the hydroxide. The heights weren't checked, and we found no measured spectrum of a film like these or of a defect.", "series": "O K edges: added H atoms in amorphous In–Ga–Zn oxide (In:Ga:Zn = 3:1:2)", "cell": {"name": "cell 4, site 73", "atoms_with_no_defect": "In36 Ga12 Zn24 O96", "side_Å": 12.93, "film's_density_g/cm³": 6.19}, "charge": "+1", "hydrogen_is": "a hydroxyl", "atoms_within_4_Å_of_the_defect_or_described_below,_by_their_numbers_in_this_cell,_xyz_in_Å": "H 168: 0.00 0.00 0.00; O 142: 0.89 0.44 0.05; O 162: -1.26 -1.04 -0.11; Ga 37: -0.22 -2.08 -1.24; In 24: 0.30 2.57 -0.04; In 23: 2.09 -0.99 1.24; O 73: -1.73 2.01 -0.16; Zn 49: -2.69 0.19 -0.42; O 144: 0.64 -1.07 -2.52; In 18: 2.14 0.44 -1.76; O 146: 0.28 -1.01 2.62; O 165: 0.92 -2.76 0.06; In 16: -1.36 -2.05 1.73; O 138: 0.65 2.38 2.05; O 77: 1.08 2.35 -1.99; O 89: 3.25 -0.79 -0.47; O 97: -2.19 1.34 2.53; In 33: -0.31 1.12 3.53; O 130: 3.26 0.48 2.26", "about_this_form": ["The perfect film here is a lower form of the cell, to which the search for this defect led."], "O": "atom 142", "is": "a hydroxyl's O", "neighbours_(and_how_many_O_each_metal_has)": "In at 2.21 Å (6 O), In at 2.21 Å (5 O), In at 2.21 Å (6 O); H at 0.999 Å", "from_the_defect_Å": 1.0, "in_the_perfect_film": "In at 2.06 Å (5 O), In at 2.08 Å (6 O), In at 2.10 Å (6 O)", "moved_from_there_Å": 0.15, "initial-state_shift_in_r²SCAN_eV": 0.61, "of_which_the_change_from_the_perfect_film_eV": 1.46, "absorption_in_the_perfect_film": {"cross-section_in_Mb_at_every_0.5_eV_from_528_eV": {"r²SCAN, whole hole": "0.00 0.00 0.00 0.01 0.05 0.11 0.22 0.38 0.52 0.63 0.77 0.81 0.62 0.43 0.37 0.41 0.55 0.76 0.94 0.95 0.82 0.70 0.66 0.65 0.66 0.65 0.60 0.54 0.47 0.41 0.37 0.34 0.30 0.28 0.27 0.27 0.28 0.30 0.30 0.28 0.30", "r²SCAN, half a hole": "0.00 0.00 0.01 0.04 0.09 0.17 0.28 0.42 0.53 0.65 0.84 0.88 0.66 0.46 0.39 0.44 0.58 0.78 1.01 1.07 0.92 0.83 0.82 0.83 0.85 0.83 0.79 0.73 0.62 0.54 0.48 0.40 0.36 0.34 0.32 0.32 0.34 0.34 0.31 0.31 0.34", "LAK, whole hole": "0.00 0.00 0.00 0.02 0.05 0.13 0.23 0.38 0.50 0.59 0.74 0.79 0.61 0.43 0.38 0.44 0.58 0.76 0.90 0.90 0.78 0.67 0.63 0.61 0.61 0.62 0.58 0.54 0.48 0.41 0.38 0.33 0.29 0.27 0.27 0.27 0.28 0.30 0.29 0.27 0.29"}, "peaks_in_eV_(and_Mb)": {"r²SCAN, whole hole": "533.3 (0.83), 537.3 (0.97)", "r²SCAN, half a hole": "533.3 (0.90), 537.3 (1.08), 540.0 (0.85)", "LAK, whole hole": "533.3 (0.80), 537.2 (0.92), 546.6 (0.30)"}, "edge_eV": {"r²SCAN, whole hole": 531.09, "r²SCAN, half a hole": 530.89, "LAK, whole hole": 531.06}, "mean_energy_eV": {"r²SCAN, whole hole": 538.35, "r²SCAN, half a hole": 538.5, "LAK, whole hole": 538.33}}, "absorption_with_the_defect": {"cross-section_in_Mb_at_every_0.5_eV_from_528_eV": {"r²SCAN, whole hole": "0.00 0.00 0.00 0.00 0.00 0.00 0.00 0.01 0.02 0.08 0.18 0.32 0.46 0.57 0.67 0.65 0.55 0.58 0.64 0.74 0.93 1.23 1.54 1.66 1.56 1.18 0.82 0.65 0.51 0.42 0.39 0.39 0.37 0.34 0.30 0.27 0.24 0.24 0.26 0.28 0.30", "r²SCAN, half a hole": "0.00 0.00 0.00 0.00 0.00 0.00 0.01 0.02 0.06 0.13 0.23 0.35 0.45 0.57 0.66 0.60 0.44 0.35 0.36 0.47 0.67 0.94 1.16 1.29 1.46 1.65 1.68 1.48 1.10 0.78 0.64 0.55 0.50 0.46 0.41 0.33 0.30 0.31 0.32 0.33 0.37", "LAK, whole hole": "0.00 0.00 0.00 0.00 0.00 0.00 0.00 0.00 0.02 0.07 0.16 0.29 0.42 0.52 0.64 0.68 0.61 0.62 0.67 0.75 0.90 1.16 1.48 1.63 1.51 1.16 0.80 0.61 0.50 0.42 0.39 0.40 0.39 0.35 0.31 0.27 0.24 0.24 0.26 0.27 0.29"}, "peaks_in_eV_(and_Mb)": {"r²SCAN, whole hole": "535.2 (0.69), 539.5 (1.66)", "r²SCAN, half a hole": "535.0 (0.67), 540.8 (1.69)", "LAK, whole hole": "535.4 (0.69), 539.5 (1.63)"}, "edge_eV": {"r²SCAN, whole hole": 533.26, "r²SCAN, half a hole": 533.09, "LAK, whole hole": 533.36}, "mean_energy_eV": {"r²SCAN, whole hole": 539.51, "r²SCAN, half a hole": 540.17, "LAK, whole hole": 539.54}}, "change_from_the_perfect_film_eV": {"edge": {"r²SCAN, whole hole": 2.16, "r²SCAN, half a hole": 2.2, "LAK, whole hole": 2.3}, "mean energy": {"r²SCAN, whole hole": 1.17, "r²SCAN, half a hole": 1.67, "LAK, whole hole": 1.22}}, "run_times": ["r²SCAN ground state, with core levels and field gradients, in VASP, 2 runs (168 to 169 atoms): 460 to 818 s each on 16 vCPUs (AMD EPYC, Intel Xeon).", "r²SCAN single point with a core hole, and its absorption at that density, in VASP, 2 runs (168 to 169 atoms): 1,661 to 1,827 s each on 16 vCPUs (AMD EPYC, Intel Xeon).", "r²SCAN single point with half a core hole, and its absorption at that density, in VASP, 2 runs (168 to 169 atoms): 1,455 to 2,250 s each on 16 vCPUs (AMD EPYC, Intel Xeon).", "LAK single point with a core hole, and its absorption at that density, in VASP, 2 runs (168 to 169 atoms): 1,838 to 1,935 s each on 16 vCPUs (AMD EPYC, Intel Xeon).", "LAK ground state, with core levels and field gradients, in VASP, 2 runs (168 to 169 atoms): 644 to 1,032 s each on 16 vCPUs (AMD EPYC)."]}